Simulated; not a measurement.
{"formula": "PtTeICl", "space_group": "P2_1/m", "property": "Bader charges", "method": {"name": "r²SCAN+rVV10, with Bader's analysis of the density", "program": "our DFT code", "known_error": "In our tests on over 100 crystals, our DFT code's and VASP's mean charges of an element differed by 0.01 e in the median, and by about 0.3 e at most, in perchlorates, where our DFT code's match a calculation with all the electrons."}, "notes": ["A Bader charge is not an oxidation state: in a salt it's usually smaller, and in an alloy it also counts how the atoms share the space.", "Our own script averages the atoms' charges, and gives any maximum of the density on a bond between two like atoms of a non-metal or metalloid to those atoms.", "The values leave out spin–orbit coupling."], "caution": "The crystal's structure or ground state is in some doubt; see the notes after the results.", "values": {"mean_charges_e": {"Pt": -0.31, "Te": 0.83, "I": 0.07, "Cl": -0.59}, "mean_basin_volumes_Å3": {"Pt": 20.8, "Te": 23.2, "I": 31.4, "Cl": 28.3}}, "structure": {"cell": {"a": 7, "b": 3.962, "c": 7.857, "beta": 107.7}, "sites": [["Pt", "2e", 0.2468, 0.25, 0.0097], ["Te", "2e", 0.9795, 0.25, 0.1804], ["I", "2e", 0.4938, 0.25, 0.793], ["Cl", "2e", 0.8086, 0.25, 0.5577]], "relaxed_in": "r²SCAN+rVV10", "starting_structure": "a calculated one, made by putting other elements into a structure from the Materials Project or the Crystallography Open Database and relaxing it with the learned potential PET-OMat"}, "ground_state": {"method": "r²SCAN+rVV10", "program": "our DFT code", "energy_above_hull_meV_per_atom": 1, "magnetic_order": "none"}, "notes_on_the_results": {"notes": ["The remaining notes are on the crystal's structure and ground state.", "The crystal's relaxation began in space group P-1 with 8 atoms in the primitive cell, and ended within 0.03 Å of the higher symmetry of space group P2_1/m.", "In r²SCAN+rVV10, a gap as narrow as this crystal's is often half the real one, or less."]}, "run_times": {"this_property": ["Our DFT code, r²SCAN+rVV10 single point with Bader charges (8 atoms, 200 k-points): 13 s on 16 vCPUs (Intel Xeon)."]}}